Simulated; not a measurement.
{"formula": "BaAl2Ge2O8", "space_group": "C2/c", "property": "point defect", "of": {"defect": "O vacancy", "site": ["O", "8f", 0.0524, 0.1238, 0.9919]}, "method": {"name": "DD-RSH-CAM supercell at one k-point, with the atoms held where r²SCAN left them after a search in PBEsol, and corrected for its size", "program": "VASP 6.6.1, with our DFT code for the band gap and the permittivities, and pydefect 0.10.1 for the correction", "known_error": "Seven anion vacancies' levels were 0.2 eV from measured ones on average."}, "notes": ["Only the nearest neighbours are listed, so longer bonds may be left out.", "In our tests on nine oxides of Zn, Cd or main-group metals, DD-RSH-CAM's gap was always wider than the measured one, by 0.7 eV on average. So this gap may be too wide, and levels may lie nearer one edge or both than is given.", "The remaining notes are on the crystal's structure and ground state.", "A real form can lie above another if it is made at high pressure or temperature. DFT can also misrank two forms, as r²SCAN puts rutile above anatase, and hcp Co above bcc.", "The gap in r²SCAN is typically 20 to 30% too narrow, by our tests."], "caution": "Some of these results are doubtful; see the notes after them.", "structure": {"cell": {"a": 13.64, "b": 13.405, "c": 8.829, "beta": 100.95}, "sites": [["Ba", "8f", 0.1843, 0.2497, 0.2112], ["Al", "8f", 0.0769, 0.1308, 0.5255], ["Al", "8f", 0.1367, 0.4305, 0.8914], ["Ge", "8f", 0.0769, 0.3677, 0.5228], ["Ge", "8f", 0.1389, 0.0693, 0.8946], ["O", "8f", 0.0518, 0.3742, 0.9916], ["O", "8f", 0.0524, 0.1238, 0.9919], ["O", "8f", 0.1053, 0.2489, 0.4606], ["O", "8f", 0.1226, 0.4408, 0.3889], ["O", "8f", 0.1267, 0.059, 0.3921], ["O", "8f", 0.142, 0.1192, 0.7142], ["O", "8f", 0.1425, 0.3809, 0.7107], ["O", "8f", 0.249, 0.3826, 0.9987]], "relaxed_in": "r²SCAN", "starting_structure": "a measured one from the Crystallography Open Database"}, "values": {"host_band_gap_eV": 8.58, "stable_charges": [2, 0], "further_charges_may_be_stable": true, "transition_levels": [{"charges": "+2/0", "above_valence_band_eV": 4.48, "below_conduction_band_eV": 4.1}]}, "ground_state": {"method": "r²SCAN", "program": "our DFT code", "energy_above_hull_meV_per_atom": 8, "magnetic_order": "none"}, "notes_on_the_results": {"notes": ["Charges from +2 to 0 were calculated, in a supercell of 104 atoms whose images lie 12.1 Å apart. There, at one mean-value k-point, away from Γ, VASP relaxed ten defect structures with PBEsol, and then, with r²SCAN, the best at each charge that the defect held. A relaxation stops, often at its first step in the second functional, once it is predicted to gain under 4 meV more in the first or 8 meV in the second, and that gain is counted. One that runs out of steps may have up to 50 meV left. The size correction (after Kumagai and Oba) uses a static permittivity of 6.1 to 9.1 by axis. Of three sites it is on the one that is lowest at a charge of +2, by 0.04 and 1.21 eV in PBEsol. Its other charges were started only there, and on another site its levels may differ. Of the eight sites that O has, only three were calculated.", "VASP then ran DD-RSH-CAM on three of the defect's structures and on the perfect cell, with the atoms held. Those are the states that were stable in r²SCAN or might become so, and the hybrid hasn't tested any other charge. The valence-band top is the perfect cell's highest level, moved by r²SCAN's step from its k-point to the true top, and the gap of 8.6 eV is DD-RSH-CAM's by our DFT code. DD-RSH-CAM's share of exact exchange falls from 100% at short range to 37% at long range, which is the inverse of the crystal's electronic permittivity, and is half way between at 0.4 Å.", "As the Fermi level rises through the gap, the defect's charge goes from +2 to 0. (+2/0) lies 4.48 eV above the valence-band top and 4.10 eV below the conduction-band bottom. It takes more than one electron at once (negative U), and there the charge +1 lies 0.95 eV higher. No negative state was found to be stable in the gap.", "Counting from the valence-band top, the study from r²SCAN's energies, in HSE06's gap of 5.9 eV, has (+2/0) at 2.57 eV. That puts (+2/0) 3.35 eV below HSE06's conduction-band bottom.", "At a charge of +2, one Ge atom nearby moves 1.3 Å away from the site, and then has 4 O at 1.72 to 1.95 Å. At a charge of 0, its nearest Al (at first 1.74 Å away) moves about 0.2 Å inwards, and its nearest Ge (at first 1.75 Å away) moves about 0.4 Å inwards.", "At a charge of 0, DD-RSH-CAM leaves a force of 1.6 eV/Å, net of any in the perfect cell, on an atom, so that state might gain up to some tenths of an eV by relaxing.", "No run was made at a negative charge, since the search stops where PBEsol shows no level of the defect's own for more electrons, so such a state isn't ruled out.", "The remaining notes are on the crystal's structure and ground state.", "The crystal lies 8 meV per atom above another structure of this formula, one built by analogy with a form of BaAl₂Si₂O₈, in space group P2_1/c."]}, "run_times": {"this_property": ["Our DFT code, r²SCAN DFPT permittivity and Born charges with their ground state (52 atoms, 12 k-points, further k-points of its own for the field's response): 54 s on 16 vCPUs (AMD EPYC).", "Our DFT code, RPA@r²SCAN dielectric matrix at one q-point with its ground state (52 atoms, 1 k-point, 3,306 empty bands, 100 eV screening cutoff): 3.0 min on 16 vCPUs (AMD EPYC).", "Our DFT code, DD-RSH-CAM single point (52 atoms, 8 k-points): 3.6 min on 32 vCPUs (AMD EPYC).", "Our DFT code, r²SCAN single point (52 atoms, 12 k-points): 11 s on 16 vCPUs (AMD EPYC).", "Our DFT code, HSE06 single point (52 atoms, 8 k-points): 2.9 min on 32 vCPUs (AMD EPYC).", "Our DFT code, r²SCAN single point with band energies (52 atoms, 30 k-points, bands at 4 k-points): 19 s on 16 vCPUs (AMD EPYC).", "Our DFT code, r²SCAN DFPT Γ-point phonons, permittivity and Born charges with their ground state (52 atoms, 12 k-points, further k-points of its own for the field's response): 3.9 min on 16 vCPUs (AMD EPYC).", "pydefect, finite-size charge corrections, 10 runs: 2 to 3 s each on 4 vCPUs, summing to 23 s.", "Its runs, timed or not, include those on the perfect crystal, and the semilocal search for the defect's structures."]}}